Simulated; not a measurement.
{"formula": "U3O7F", "space_group": "Amm2", "property": "refractive index and optical absorption", "method": {"name": "r²SCAN+U by independent particles, moved to HSE06's gap, without excitons, local fields, phonons or spin–orbit coupling", "program": "dft", "known_error": "We have no test on magnets, and in our tests on 54 other crystals with direct gaps over 1.2 eV, it missed the refractive index measured below the gap by 3% on average."}, "notes": ["In a magnet one shift for all transitions is crude, and those within an ion's own shell, which colour many such crystals, are missing. With uranium, spin–orbit coupling could lower the edge by anything from almost nothing to about 1.2 eV, and no value from this spectrum is corrected for that. If p, d or f levels of uranium form a band edge, spin–orbit coupling mixes them, which can brighten a weak or forbidden transition, though not one that parity forbids. r²SCAN+U misplaces the f levels of uranium, so the transitions from or to them are unreliable.", "Spin–orbit coupling, which is left out, splits a partly filled f shell, and may change the gap and this spectrum markedly.", "The onsets share the error of HSE06's gap. We have no test on such magnets, and in our tests on four magnetic dioxides of actinides HSE06 missed the measured gap by 0.3 eV on average.", "The remaining notes are on the crystal's structure and ground state.", "The ground state's moments on uranium are the spins alone, without the orbital moments that spin–orbit coupling brings. The real moments on uranium, and their order, may be quite different, or they may vanish.", "An order of f orbitals can distort a crystal far more here than it really does.", "In our tests on UO₂, CeO₂ and CeF₃, the gap in r²SCAN+U was about 1 to 3 eV too narrow (against the measured gaps in Chen and Kaltsoyannis, J. Phys. Chem. C 126, 11426, 2022; Lukens et al., Chemical Science, 2023; and Itoh et al., Journal of Luminescence, 2009).", "With spin–orbit coupling a gap in r²SCAN+U is usually too narrow, so it needn't be nearer the real one than the gap without.", "r²SCAN+U can choose the wrong magnetic order, or give one to a crystal that really has none."], "values": {"refractive_index_at_long_wavelengths": 2.1, "electronic_permittivity": 4.41, "refractive_index_at_589_nm": 2.17, "refractive_index_at_589_nm_by_polarisation": {"along a": 2.26, "along b": 2.09, "along c": 2.15}, "birefringence_at_long_wavelengths": 0.162, "birefringence_at_589_nm": 0.168, "abbe_number": 22, "onset_of_direct_absorption_at_1_per_μm_eV": 3.65, "onset_above_band_gap_eV": 0.56, "onset_of_direct_absorption_at_10_per_μm_eV": 4.49, "direct_absorption_at_589_nm_per_μm": 0, "efficiency_of_an_ideal_solar_cell_0.5_μm_thick_by_direct_absorption_percent": 0.9}, "structure": {"cell": {"a": 4.143, "b": 11.935, "c": 6.958}, "sites": [["U", "2a", 0, 0, 0], ["U", "4d", 0, 0.1941, 0.4978], ["O", "2b", 0.5, 0, 0.9992], ["O", "4d", 0, 0.1427, 0.1982], ["O", "4d", 0, 0.1513, 0.8199], ["O", "4e", 0.5, 0.1918, 0.5022], ["F", "2a", 0, 0, 0.5253]], "relaxed_in": "r²SCAN+U (U = 1 eV on uranium)", "starting_structure": "a calculated one, made by putting other elements into a structure from the Materials Project or the Crystallography Open Database and relaxing it with the learned potential PET-OMat"}, "ground_state": {"method": "r²SCAN+U", "program": "dft", "energy_above_hull_meV_per_atom": 0, "magnetic_order": "antiferromagnetic"}, "notes_on_the_results": {"notes": ["Every transition is moved up by 1.38 eV, which makes the least direct gap 3.09 eV, as in HSE06. That is also its band gap.", "The transition across r²SCAN+U's least direct gap is forbidden or nearly so: its Kane energy 2|p|²/m is under 0.01 eV. The first transition at that point whose mean Kane energy is 1 eV or more lies 2.10 eV higher.", "Direct absorption that is under 1 per μm, but can still matter in a thick piece, begins at the least direct gap of 3.09 eV.", "The polarisations' onsets lie close together: their spread, from where one reaches 1 per μm to where all do, is 0.06 eV.", "Up to 10 eV, the mean ε₂, smoothed by 0.1 eV, has peaks of 0.61 at 3.8 eV, 4.7 at 6.0 eV and 5.2 at 7.5 eV.", "Sunlight (AM1.5G) offers 1.4 mA/cm² above the band gap of 3.09 eV, of which a film 500 nm thick on a mirror, with no reflection at its front, absorbs 0.4. With only the radiative loss of a perfect absorber with that gap, a film's efficiency would be 0.9%.", "The remaining notes are on the crystal's structure and ground state.", "The crystal's relaxation began in space group Cmmm with 11 atoms in the primitive cell, and didn't keep that symmetry."]}, "run_times": {"this_property": ["HSE06 single point with band energies, 2 runs (22 atoms, 3×3×3 k-mesh, bands at 5 k-points, spin-polarised): 8.5 to 9.7 min each on 16 vCPUs (Intel Xeon).", "PBEsol+U single point, 2 runs (22 atoms, 12 k-points, spin-polarised): 21 to 33 s each on 4 vCPUs (AMD EPYC 9R45).", "PBEsol+U search for the lowest filling of the orbitals (22 atoms, 12 k-points, spin-polarised, light settings): 1.9 min on 4 vCPUs (Intel Xeon 6975P-C).", "r²SCAN+U single point with independent-particle optics, 2 runs (22 atoms, 128 k-points, spin-polarised): 65 s (1 k-point for the optics, 105 empty bands) and 19 min (144 empty bands, k·p interpolation between the k-points) on 16 vCPUs.", "Together these used 10 vCPU-hours."]}}